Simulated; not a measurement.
{"formula": "Ca3ZnO4", "space_group": "Cmmm", "property": "effective masses", "method": {"name": "r²SCAN without spin–orbit coupling or phonons, as the bare bands' conductivity masses, averaged over each edge's carriers at 300 K", "program": "The DFT code and BoltzTraP2 26.3.1", "known_error": "In our tests against HSE06 with spin–orbit coupling, r²SCAN's mean masses were 8% off for the electrons of 12 semiconductors and 13% off for the holes of nine, which were mostly too light."}, "notes": ["A carrier's mass is the harmonic mean over directions.", "The distance to the next band is the least at one k-point, among the states within 0.1 eV of the edge.", "Coordinates of k are in the reciprocal axes of the conventional cell.", "The remaining notes are on the crystal's structure and ground state.", "The gap in r²SCAN is typically 20 to 30% too narrow, by our tests."], "values": {"electron_mass_mₑ": 0.38, "electron_masses_by_direction_mₑ": {"along c": 0.37, "along a": 0.38, "along b": 0.39}, "electron_density_of_states_mass_mₑ": 0.37, "effective_density_of_conduction_states_at_300_K_per_cm3": 5.7e+18, "conduction_bottom_at": "Γ", "distance_to_the_next_conduction_band_eV": 1.0, "hole_mass_mₑ": 1.8, "hole_masses_by_direction_mₑ": {"along c": 0.95, "along a": 1.8, "along b": 11}, "hole_density_of_states_mass_mₑ": 5.2, "effective_density_of_valence_states_at_300_K_per_cm3": 3e+20, "valence_top_at": "near k = (0.49, 0, 0)", "distance_to_the_next_valence_band_eV": 0.0}, "structure": {"cell": {"a": 6.558, "b": 9.385, "c": 3.303}, "sites": [["Ca", "2a", 0, 0, 0], ["Ca", "4f", 0.25, 0.25, 0.5], ["Zn", "2b", 0.5, 0, 0], ["O", "4h", 0.2649, 0, 0.5], ["O", "4i", 0, 0.2513, 0]], "relaxed_in": "r²SCAN", "starting_structure": "a calculated one from the Alexandria database"}, "ground_state": {"method": "r²SCAN", "program": "dft", "energy_above_hull_meV_per_atom": 87, "magnetic_order": "none"}, "run_times": {"this_property": ["r²SCAN single point with band energies, 4 runs (8 atoms, 96 k-points): from 7 s (bands at 1 k-point) to 19 s (bands at 259 k-points) on 4 vCPUs (AMD EPYC), summing to 56 s.", "r²SCAN single point with band energies, 2 runs (8 atoms, 96 k-points, bands at 320 k-points): 5 to 6 s each on 16 vCPUs (AMD EPYC).", "BoltzTraP2, band interpolation and Boltzmann transport (8 atoms, 6 bands, 604 irreducible k-points): 12 s on 4 vCPUs (AMD EPYC).", "Together these used 7.5 vCPU-minutes."]}}